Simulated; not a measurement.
{"formula": "LiAsSe2", "space_group": "Cc", "property": "point defect", "of": {"defect": "Li on As's site"}, "method": {"name": "DD-RSH-CAM supercell at one k-point, with the atoms held where r²SCAN left them after a search in PBEsol, and corrected for its size", "program": "VASP 6.6.1, with our DFT code for the band gap and the permittivities, our DFT code for the step to the valence-band top, and pydefect 0.10.1 for the correction", "known_error": "This sort of defect wasn't checked systematically, but donors' levels deeper than 0.1 eV were 0.4 eV from measured ones on average, and anion vacancies' 0.2 eV. Any check of this hybrid's levels against measurement, here or in the notes, used r²SCAN's step from the supercell's highest filled level to the valence-band top. None was repeated with the hybrid's own step, which is used here. That step is calculated in our DFT code, and is taken to be the same in VASP."}, "notes": ["Charges from +2 to −2 were calculated, in a supercell of 48 atoms whose images lie 10.7 Å apart. There, at one mean-value k-point, away from Γ, VASP relaxed 17 defect structures with PBEsol, and then, with r²SCAN, the best at each charge that the defect held. A relaxation stops, often at its first step in the second functional, once it is predicted to gain under 4 meV more in the first or 8 meV in the second, and that gain is counted. One that runs out of steps may have up to 50 meV left. The size correction (after Kumagai and Oba) uses a static permittivity of 10.9 to 18.7 by axis.", "This Li has no valence electron left to give once the defect's charge is −2, so at 0 and +2 the further holes are on the host's atoms. Only the nearest neighbours are listed, so longer bonds may be left out."], "caution": "The crystal's structure or ground state is in some doubt; see the notes after the results.", "values": {"host_band_gap_eV": 1.39, "stable_charges": [2, 0, -2], "further_charges_may_be_stable": true, "transition_levels": [{"charges": "+2/0", "above_valence_band_eV": null, "below_conduction_band_eV": null}, {"charges": "0/-2", "above_valence_band_eV": null, "below_conduction_band_eV": null}]}, "structure": {"cell": {"a": 12.48, "b": 5.612, "c": 5.637, "beta": 112.72}, "sites": [["Li", "4a", 0, 0.2323, 0], ["As", "4a", 0.2155, 0.283, 0.6711], ["Se", "4a", 0.0136, 0.2634, 0.5193], ["Se", "4a", 0.2574, 0.2869, 0.2768]], "relaxed_in": "r²SCAN", "starting_structure": "a measured one from the Crystallography Open Database"}, "ground_state": {"method": "r²SCAN", "program": "our DFT code", "energy_above_hull_meV_per_atom": 0, "magnetic_order": "none"}, "notes_on_the_results": {"notes": ["VASP then ran DD-RSH-CAM on four of the defect's structures and on the perfect cell, with the atoms held. Those are the states that were stable in r²SCAN or might become so, and the hybrid hasn't tested any other charge. The valence-band top is the perfect cell's highest level, moved by DD-RSH-CAM's own step from its k-point to the true top, and the gap of 1.4 eV is DD-RSH-CAM's by our DFT code. The step from the perfect cell's highest filled level to the valence-band top is 0.14 eV, by two DD-RSH-CAM runs in our DFT code on r²SCAN's structures: the perfect supercell at its one k-point, and the crystal's own cell on a k-mesh. Having only one k-point shifts that level, usually downwards through the exact exchange, and counting the step from it cancels that error. DD-RSH-CAM's share of exact exchange falls from 100% at short range to 11% at long range, which is the inverse of the crystal's electronic permittivity, and is half way between at 0.4 Å.", "As the Fermi level rises through the gap, the defect's charge goes from +2 to 0, then −2. A charge between +2 and 0 may be stable too.", "At a charge of −2, it has 3 Se at 2.40 to 2.63 Å, where As had 3 Se at 2.33 to 2.49 Å. At a charge of 0, it has 5 Se at 2.52 to 2.97 Å, where As had 3 Se at 2.33 to 2.49 Å, and lies 0.7 Å off the site, and 2 Se atoms have moved 0.7 Å off their sites, and two Se have formed a bond of 2.40 Å. At a charge of +2, it has 6 Se at 2.61 to 3.10 Å, where As had 4 Se at 2.33 to 3.26 Å, and lies 0.9 Å off the site, and one Se atom has moved 1.8 Å off its site, and two Se have formed a bond of 2.36 Å.", "With two or more holes, this defect may have a lower structure than the search found, since the atoms around it can then bond or move in more ways than were tried. So the values that this is likeliest to change aren't given, and the others are for the structures that were found.", "The remaining notes are on the crystal's structure and ground state.", "Learned potentials relaxed some other structures of this formula and put them higher, and DFT didn't calculate them, so one may still be lower.", "At its size, the gap in r²SCAN is typically 20 to 40% too narrow, by our tests, and can be under half the real one."]}, "run_times": {"this_property": ["Our DFT code, r²SCAN DFPT permittivity and Born charges with their ground state (8 atoms, 128 k-points, 432-point k-mesh for the density and further k-points of its own for the field's response): 2.6 min on 16 vCPUs (AMD EPYC).", "Our DFT code, RPA@r²SCAN dielectric matrix at one q-point with its ground state (8 atoms, 4 k-points, 759 empty bands, 150 eV screening cutoff): 12 s on 16 vCPUs (AMD EPYC).", "Our DFT code, DD-RSH-CAM single point (8 atoms, 100 k-points): 98 s on 16 vCPUs (AMD EPYC).", "Our DFT code, DD-RSH-CAM's screened stand-in single point with band energies (8 atoms, 100 k-points, bands at 3 k-points): 2.2 min on 16 vCPUs (AMD EPYC).", "Our DFT code, r²SCAN single point (8 atoms, 48 k-points): 11 s on 4 vCPUs (AMD EPYC).", "Our DFT code, HSE06 single point with band energies (8 atoms, 100 k-points, bands at 3 k-points): 2.2 min on 16 vCPUs (AMD EPYC).", "Our DFT code, r²SCAN single point with band energies (8 atoms, 5×5×5 k-mesh, bands at 4 k-points): 14 s on 4 vCPUs (AMD EPYC).", "Our DFT code, r²SCAN DFPT Γ-point phonons, permittivity and Born charges with their ground state (8 atoms, 128 k-points, 432-point k-mesh for the density and further k-points of its own for the field's response): 2.6 min on 16 vCPUs (AMD EPYC).", "pydefect, finite-size charge corrections, 24 runs: 2 to 4 s each on 4 vCPUs (AMD EPYC), summing to 76 s.", "Our DFT code, DD-RSH-CAM single point of the perfect supercell for the step to the valence-band top (48 atoms, 1 k-point): 16 s on 16 vCPUs (Intel Xeon).", "Our DFT code, DD-RSH-CAM single point with band edges for the step to the valence-band top (8 atoms, 125 k-points): 24 s on 16 vCPUs (Intel Xeon).", "Its runs, timed or not, include those on the perfect crystal, and the semilocal search for the defect's structures."]}}